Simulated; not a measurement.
{"formula": "Sc2ZnSn2", "space_group": "P4/mbm", "property": "optical response and colour of a metal", "method": {"name": "r²SCAN", "program": "dft", "known_error": "In our tests on 21 metals, its reflectance near 633 nm missed the measured one by 4 percentage points in the median, but by 19 to 28 in copper, TiN and AuAl₂, and in an earlier test by 38 in VN."}, "notes": ["The spectrum is that of independent particles, without local fields or spin–orbit coupling. The free electrons' damping isn't calculated, but taken as 0.1 eV. The transitions between bands are smeared by 0.1 eV, and their lifetimes, which would smooth peaks and dips, are left out.", "A reflectance is a flat surface's at normal incidence, and the colour is that of its mirror reflection in daylight. They and ε are means over polarisations. The film is free-standing and has that mean ε, and the sunlight is AM1.5G. The sphere is far smaller than the wavelength, and a value for a range is a mean over photon energy. The dip is the lowest clear local minimum from 390 to 750 nm, and its place is only rough.", "The lowest plasmon is taken as the first energy at which ε₁ rises through zero with an ε₂ under 2, or under 5 if that zero is sharp. The strongest peak of energy loss can lie far higher. Over 8 eV ε₁ often grazes zero, so the plasmon can be many eV wide, and another zero could have counted. Its energy hasn't been tested against measurement."], "values": {"unscreened_plasma_energy_of_free_electrons_eV": 2.76, "least_unscreened_plasma_energy_over_polarisations_eV": 2.42, "polarisation_of_plasmon_and_onset": "across c", "lowest_plasmon_eV": 13.99, "interband_onset_eV": null, "reflectance_percent": {"450 nm": 49, "550 nm": 55, "633 nm": 54, "650 nm": 53}, "permittivity_at_633_nm": {"ε1": 5.6, "ε2": 26}, "dip_in_reflectance": {"wavelength_nm": 720, "reflectance_percent": 50}, "interband_ε2": {"0.5 eV": 60, "0.75 eV": 38, "1 eV": 28, "1.25 eV": 25, "1.5 eV": 23, "2 eV": 26, "3 eV": 14, "5 eV": 8.9}, "colour_CIELAB": {"L*": 79, "a*": -3, "b*": 5, "C*": 6}, "sunlight_absorbed_by_an_opaque_piece_percent": 45, "daylight_through_a_10_nm_film_percent": 19, "width_of_hyperbolic_range_eV": 0.0, "absorption_of_a_small_sphere_in_water_um2_per_um3": {"400 to 700 nm": 14, "700 to 1350 nm": 5.2}, "mean_interband_ε2_from_800_to_2500_nm": 32}, "structure": {"cell": {"a": 7.135, "c": 4.321}, "sites": [["Sc", "4g", 0.1697, 0.6697, 0], ["Zn", "2b", 0, 0, 0.5], ["Sn", "4h", 0.3608, 0.8608, 0.5]], "relaxed_in": "r²SCAN", "starting_structure": "a calculated one from the Alexandria database"}, "ground_state": {"method": "r²SCAN", "program": "dft", "energy_above_hull_meV_per_atom": 129, "magnetic_order": "none"}, "notes_on_the_results": {"notes": ["The free electrons' plasma energy is 2.76 eV (2.9 across c and 2.4 along c). The plasmon is given for light polarised across c, where the crystal conducts best. That polarisation's ε₁ first rises through zero at 0.87 eV, but with an ε₂ of 35 that is too damped to count as a plasmon. The lowest zero that is sharp, or has little loss, is the plasmon at 13.99 eV.", "For light polarised across c, the ε₂ of the transitions between bands is already over 1 at 0.3 eV, the lowest energy that is looked at, so no onset is given. A clear window, in which it stays under 1 just above the plasmon, is looked for only where the plasmon lies under 5 eV.", "At 633 nm, depending on the polarisation, it reflects 58% across c and 48% along c, a contrast of 10 points.", "The absorption of a small sphere of it in water has no strong, clear peak between 0.5 and 5 eV, but rises to 58 μm² per μm³ by 5 eV. The sphere's plasmon needs ε₁ near −3.5 and a small ε₂.", "From 3.14 eV to 4.14 eV, ε₁ is negative for one polarisation and positive for another, and that is the widest of several such stretches. But to count as hyperbolic it has to be larger in size than ε₂ in both, and no such range is 0.05 eV wide. Within that stretch it comes nearest at 3.74 eV, where ε is −3.1 + 17i across c and 2.5 + 14i along c."]}, "run_times": {"this_property": ["r²SCAN single point with independent-particle optics (10 atoms, 252 k-points, 63-point k-mesh for the optics, 147 bands, k·p interpolation between the k-points): 83 s on 4 vCPUs (Intel Xeon)."]}}